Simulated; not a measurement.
{"formula": "Mg16TaAl12", "space_group": "R3m", "property": "relaxed structure and formation energy", "method": {"name": "r²SCAN", "program": "dft", "known_error": "On alloys and other crystals with few anions or none in our tests, it missed measured formation enthalpies by 0.05 eV per atom and volumes by 1.5% on average. Its competing phases and elements may have used any of our builds. Put on one zero, their energies agreed within 0.13 meV per atom in nine of ten, but about one magnetic run in fifty ended in another state."}, "notes": ["The values with spin–orbit coupling rest on a further run, with no atom moved. All the others leave it out.", "The hull is built from a list of measured and predicted phases of these elements, in the same method. Most of those were relaxed by a learned potential and then loosely by DFT, which in a few left the potential's cell as it was.", "In our tests the cohesive energies of 22 transition metals missed by 0.4 eV per atom on average, and a compound carries its elements' errors in proportion.", "The states at the Fermi level are averaged over about 0.1 eV.", "A label such as Mg1 counts that element's sites, in the structure's order.", "The formation energy is relative to hcp Mg, bcc Ta and fcc Al."], "caution": "Some of these results are doubtful; see the notes after them.", "values": {"formation_energy_eV_per_atom": 0.007, "energy_above_hull_meV_per_atom": 72, "cohesive_energy_eV_per_atom": 2.7, "band_gap_eV": 0.0, "states_at_fermi_level_per_eV_per_atom": 0.39, "unenhanced_sommerfeld_coefficient_mJ_per_K2_per_mol_of_atoms": 0.93, "density_g_per_cm3": 2.67, "volume_Å3_per_atom": 19.19, "magnetic_order": "none", "formation_energy_with_spin_orbit_eV_per_atom": 0.007, "band_gap_with_spin_orbit_eV": 0.0, "states_at_fermi_level_with_spin_orbit_per_eV_per_atom": 0.39, "dimensions_of_bonding": 3, "is_polar": true, "nearest_neighbours_Å": {"Al–Al": 2.61, "Mg–Al": 2.79, "Mg–Ta": 2.98, "Mg–Mg": 2.99}, "neighbours": {"Mg1": "12 Al (6 at 3.08, 3 at 3.20 and 3 at 3.24 Å), 3 Mg at 3.10 Å and 1 Ta at 3.13 Å", "Mg2": "5 Al (1 at 2.85, 2 at 2.90 and 2 at 2.98 Å), 1 Ta at 2.98 Å and 7 Mg (4 at 3.11, 2 at 3.22 and 1 at 3.39 Å)", "Mg3": "7 Mg at 2.99 to 3.52 Å and 6 Al (4 at 3.05 and 2 at 3.06 Å)", "Mg4": "5 Al (1 at 2.79, 2 at 2.90 and 2 at 3.16 Å), 7 Mg at 3.01 to 3.22 Å and 1 Ta at 3.58 Å", "Mg5": "5 Al at 2.93 to 3.25 Å and 8 Mg (7 at 2.99 to 3.12 and 1 at 3.52 Å)", "Ta": "7 Mg (3 at 2.98, 1 at 3.13 and 3 at 3.58 Å) and 9 Al (6 at 3.04 and 3 at 3.15 Å)", "Al1": "3 Al (1 at 2.68 and 2 at 2.76 Å) and 8 Mg at 2.85 to 3.20 Å", "Al2": "3 Al (1 at 2.68 and 2 at 2.69 Å), 8 Mg at 2.79 to 3.25 Å and 1 Ta at 3.15 Å [distorted icosahedron]", "Al3": "3 Al (1 at 2.61, 1 at 2.65 and 1 at 2.76 Å), 7 Mg at 2.90 to 3.16 Å and 1 Ta at 3.04 Å"}, "lowest_mixture_of_other_formulas": [{"formula": "Mg3Al2", "space_group": "P4_132", "share_of_atoms": 0.776, "formation_energy_eV_per_atom": -0.018, "structure_is_from": "OQMD"}, {"formula": "TaAl3", "space_group": "I4/mmm", "share_of_atoms": 0.138, "formation_energy_eV_per_atom": -0.369, "structure_is_from": "the Materials Project"}, {"formula": "Mg", "share_of_atoms": 0.086}], "energy_above_that_mixture_meV_per_atom": 72}, "structure": {"cell": {"a": 14.883, "c": 8.705}, "sites": [["Mg", "3a", 0, 0, 0], ["Mg", "9b", 0.1073, 0.8927, 0.4859], ["Mg", "9b", 0.1124, 0.8876, 0.8745], ["Mg", "9b", 0.1975, 0.8025, 0.1108], ["Mg", "18c", 0.0332, 0.3607, 0.3546], ["Ta", "3a", 0, 0, 0.3592], ["Al", "9b", 0.212, 0.788, 0.5899], ["Al", "9b", 0.2732, 0.7268, 0.3403], ["Al", "18c", 0.0009, 0.1774, 0.1836]], "relaxed_in": "r²SCAN", "before_relaxation": {"source": "a calculated one from the Alexandria database", "space_group": "R3m", "cell": {"a": 14.717, "c": 9.124}, "sites": [["Mg", "3a", 0, 0, 0], ["Mg", "9b", 0.1035, 0.8965, 0.4934], ["Mg", "9b", 0.1155, 0.8845, 0.887], ["Mg", "9b", 0.2015, 0.7985, 0.118], ["Mg", "18c", 0.0371, 0.3608, 0.3619], ["Ta", "3a", 0, 0, 0.329], ["Al", "9b", 0.2102, 0.7898, 0.6042], ["Al", "9b", 0.2716, 0.7284, 0.3619], ["Al", "18c", 0.0011, 0.1806, 0.1877]]}}, "notes_on_the_results": {"notes": ["DFT reaches this structure both by itself and after a learned potential has taken the relaxation's first steps. No distortion of lower symmetry was looked for, except any that an order of spins or orbitals brings, so the crystal may be unstable against one.", "Another structure of this formula, one from the Materials Project in space group I-43m, lies 3 meV per atom below the crystal, which counts as a tie, and has nearly the same volume.", "No lower state came from starting with parallel or opposed spins."]}, "run_times": {"relaxation_and_ground_state": ["The learned potential PET-MAD, first guess at the structure, which DFT may not use (29 atoms): 14 s on 4 vCPUs (AMD EPYC).", "r²SCAN single point, 3 runs (29 atoms): from 28 s (4×4×4 k-mesh, light settings) to 54 s (3×3×3 k-mesh, spin-polarised) on 4 vCPUs (Intel Xeon), summing to 2.2 min.", "r²SCAN single point, 6 runs: from 22 s (29 atoms, 4×4×4 k-mesh, spin-polarised, light settings) to 62 s (58 atoms, 32 k-points, spin-polarised, light settings) on 16 vCPUs (Intel Xeon), summing to 3.6 min.", "r²SCAN relaxation, 3 runs (29 atoms): from 14 s (3×3×3 k-mesh, 4 steps) to 56 s (80 k-points, 11 steps) on 16 vCPUs (Intel Xeon), summing to 99 s.", "r²SCAN single point with band energies (29 atoms, 5×5×5 k-mesh, bands at 66 k-points): 42 s on 16 vCPUs (Intel Xeon).", "r²SCAN single point with density of states (29 atoms, 32 k-points, 256-point k-mesh for the density of states): 24 s on 16 vCPUs (Intel Xeon).", "r²SCAN+SOC single point with density of states (29 atoms, 32 k-points, 256-point k-mesh for the density of states): 51 s on 16 vCPUs (AMD EPYC).", "Together these used 2.1 vCPU-hours."]}}